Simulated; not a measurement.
{"formula": "ZnInF3", "space_group": "Cmcm", "property": "Seebeck coefficient against doping and temperature", "of": {"carriers": "holes"}, "method": {"name": "Boltzmann equation at a constant relaxation time, on HSE06's bands with spin–orbit coupling, as our own script fitted them to its levels and r²SCAN's", "program": "The DFT code and BoltzTraP2 26.3.1", "known_error": "In our tests on 16 doped crystals with gaps under 1 eV in r²SCAN, it missed 66 measured coefficients by 20 μV/K in the median, and nine in ten by under 70."}, "notes": ["BoltzTraP2 interpolated the bands from 629 k-points that symmetry leaves distinct, and misses further points near the edges by about 5 meV.", "Each mass is that of one parabolic band with as many holes and the same conductivity or Seebeck coefficient. Those are of the holes alone, and count the undoped crystal's own among them.", "While one sign of carrier conducts, the coefficient depends on how the relaxation time changes with energy, and not on its length. The second set of values has scattering in proportion to the density of states, which in doped crystals missed measurements by more, nearly always falling short, and sometimes had the wrong sign.", "The highest power factor is sought among the dopings of 10¹⁷ to 10²¹ per cm³ that give the coefficient the carriers' own sign, and leave the Fermi level within 0.5 eV of the gap.", "Doping only moves the Fermi level in the static crystal's bands, which is crude at 10²¹ per cm³. Phonon drag and polarons are left out, and whether the crystal can be so doped or so heated isn't calculated."], "caution": "Some of these results are doubtful; see the notes after them.", "values": {"net_doping_per_cm3": [1e+18, 1e+19, 1e+20, 1e+21], "seebeck_coefficient_microvolt_per_K": {"300 K": [623, 424, 227, 41], "600 K": [523, 471, 274, 65], "900 K": [33, 305, 291, 81]}, "seebeck_coefficient_with_scattering_by_density_of_states_microvolt_per_K": {"300 K": [624, 427, 241, 58], "600 K": [522, 497, 301, 84], "900 K": [-11, 296, 315, 98]}, "seebeck_coefficient_by_axis_microvolt_per_K": {"a": {"300 K": [623, 425, 227, 41], "600 K": [523, 472, 274, 65], "900 K": [33, 305, 292, 81]}, "b": {"300 K": [578, 380, 184, 23], "600 K": [496, 431, 234, 49], "900 K": [71, 302, 262, 70]}, "c": {"300 K": [607, 408, 211, 28], "600 K": [496, 454, 256, 56], "900 K": [24, 289, 278, 76]}}, "conductivity_over_relaxation_time_1e18_per_ohm_m_s": {"300 K": [0.18, 1.8, 17, 150], "600 K": [0.19, 1.6, 15, 140], "900 K": [1.6, 2.1, 15, 130]}, "conductivity_over_relaxation_time_by_axis_1e18_per_ohm_m_s": {"a": {"300 K": [0.52, 5.2, 50, 440], "600 K": [0.57, 4.7, 46, 420], "900 K": [4.6, 6.3, 44, 400]}, "b": {"300 K": [0.0031, 0.031, 0.27, 1.1], "600 K": [0.0024, 0.019, 0.18, 1.1], "900 K": [0.015, 0.022, 0.15, 1.1]}, "c": {"300 K": [0.0062, 0.061, 0.58, 3.7], "600 K": [0.0059, 0.048, 0.46, 3.5], "900 K": [0.045, 0.061, 0.41, 3.3]}}, "undoped_seebeck_coefficient_microvolt_per_K": {"600 K": 9, "900 K": -12}, "undoped_seebeck_coefficient_with_scattering_by_density_of_states_microvolt_per_K": {"600 K": -51, "900 K": -58}, "undoped_seebeck_coefficient_by_axis_microvolt_per_K": {"a": {"600 K": 9, "900 K": -13}, "b": {"600 K": 30, "900 K": 31}, "c": {"600 K": -27, "900 K": -20}}, "undoped_conductivity_over_relaxation_time_1e18_per_ohm_m_s": {"600 K": 0.11, "900 K": 1.6}, "undoped_conductivity_over_relaxation_time_by_axis_1e18_per_ohm_m_s": {"a": {"600 K": 0.33, "900 K": 4.6}, "b": {"600 K": 0.0014, "900 K": 0.015}, "c": {"600 K": 0.0036, "900 K": 0.045}}, "undoped_carriers_of_each_sign_per_cm3": {"600 K": 3.6e+17, "900 K": 5.1e+18}, "fermi_level_below_the_valence_band_top_eV": {"300 K": [-0.13, -0.07, 0.0, 0.14], "600 K": [-0.3, -0.18, -0.06, 0.15], "900 K": [-0.35, -0.29, -0.12, 0.15]}, "conductivity_mass_in_electron_masses": {"300 K": [0.16, 0.16, 0.17, 0.19], "600 K": [0.18, 0.18, 0.18, 0.2], "900 K": [0.19, 0.19, 0.19, 0.21]}, "seebeck_mass_in_electron_masses": {"300 K": [2.7, 2.7, 2.6, 1.4], "600 K": [2.0, 2.0, 1.9, 1.1], "900 K": [1.6, 1.6, 1.5, 0.94]}, "highest_power_factor_over_relaxation_time_1e10_W_per_m_K2_s": {"300 K": 93, "600 K": 140, "900 K": 170}, "doping_at_that_power_factor_per_cm3": {"300 K": 2e+20, "600 K": 3e+20, "900 K": 3e+20}, "seebeck_coefficient_at_that_power_factor_microvolt_per_K": {"300 K": 181, "600 K": 183, "900 K": 188}, "gap_of_these_bands_eV": 0.72}, "structure": {"cell": {"a": 3.033, "b": 12.036, "c": 7.933}, "sites": [["Zn", "4a", 0, 0, 0], ["In", "4c", 0, 0.2834, 0.25], ["F", "4c", 0, 0.9673, 0.25], ["F", "8f", 0, 0.3876, 0.514]], "relaxed_in": "r²SCAN+rVV10", "starting_structure": "a calculated one from the Alexandria database"}, "ground_state": {"method": "r²SCAN+rVV10", "program": "dft", "energy_above_hull_meV_per_atom": 62, "magnetic_order": "none"}, "notes_on_the_results": {"notes": ["The bands are r²SCAN's, corrected by a fit to HSE06's own levels at 47 k-points. Near the edges the fit misses a point that is left out of it by about 5 meV, on average.", "The bands have a gap of 0.72 eV, against a gap of 0.41 eV in r²SCAN with spin–orbit coupling.", "Within 0.3 eV of their top, the valence bands have maxima at a point near k = (0.52, 0, 0.1) (2 valleys). Here k is in the reciprocal axes of the conventional cell. Valleys with a barrier of under 15 meV between them count as one.", "The undoped crystal's own electrons and holes change the coefficient by 10 μV/K or more up to 10¹⁸ per cm³ at 600 K and up to 10¹⁹ at 900 K, and the second set's often at heavier doping and lower temperature too. Those values hang on the gap, and on giving electrons and holes the same relaxation time.", "The undoped values hang on the gap, and the coefficient above all on the assumption that electrons and holes have the same relaxation time. At 600 K the two sets disagree even in its sign, so the bands alone don't settle it. At 300 K the gap is too wide for the sums to give them.", "The values without an axis are for grains of all orientations side by side. It can conduct under 5% as well along b and along c as it does at best, so the coefficient there is of little use, and a few carriers of the other sign can set it.", "The remaining notes are on the crystal's structure and ground state.", "In r²SCAN+rVV10, a gap as narrow as this crystal's is often half the real one, or less."]}, "run_times": {"this_property": ["r²SCAN single point, 2 runs (10 atoms): 8 s (81 k-points) and 12 s (270 k-points) on 4 vCPUs (AMD EPYC).", "r²SCAN single point with band energies (10 atoms, 160 k-points, bands at 182 k-points): 8 s on 16 vCPUs (AMD EPYC).", "r²SCAN single point with band energies, 5 runs (10 atoms, 160 k-points): from 8 s (bands at 19 k-points) to 13 s (bands at 30 k-points) on 4 vCPUs (AMD EPYC), summing to 54 s.", "r²SCAN+SOC single point with band energies, 9 runs (10 atoms, 120 k-points): from 11 s (bands at 111 k-points) to 34 s (bands at 112 k-points) on 16 vCPUs, summing to 3.4 min.", "Gaussian-process model of a hybrid's correction to the bands, 3 runs: 1 s each on 4 vCPUs (AMD EPYC), summing to 3 s.", "HSE06+SOC single point with band energies, 2 runs (10 atoms, 48 k-points, light settings): 74 s (bands at 12 k-points) and 1.7 min (bands at 18 k-points) on 16 vCPUs (Intel Xeon).", "BoltzTraP2, band interpolation and Boltzmann transport (10 atoms, 4 bands, 629 irreducible k-points): 24 s on 4 vCPUs (AMD EPYC).", "BoltzTraP2, band interpolation and search for valleys (10 atoms, 4 bands, 629 irreducible k-points): 23 s on 4 vCPUs (AMD EPYC).", "Together these used 1.9 vCPU-hours."]}}